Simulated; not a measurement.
{"formula": "Rb2CrCl5·H2O", "space_group": "Pnma", "property": "infrared spectrum", "method": {"name": "r²SCAN+U (U = 1 eV on Cr), from the harmonic vibrations at Γ and the Born charges, with those charges from Berry phases, and with the electronic permittivity in HSE06", "program": "dft", "known_error": "In our tests of r²SCAN on 200 measured infrared and Raman lines of 41 crystals, half of the frequencies were within 1.6% and nine in ten within 7%, soft ones worst, but no intensity was compared with a measurement; none of those tests was on a magnet."}, "notes": ["In our tests HSE06's electronic permittivity was 5% below the measured one in MnO, and 7 to 25% below PBEsol+U's in four oxides.", "By symmetry, the optical modes are 19Ag + 14B1g + 19B2g + 14B3g, seen in Raman spectra alone; 18B1u + 13B2u + 18B3u, seen in infrared spectra alone; and 14Au, seen in neither.", "Only a few kinds of bond are examined in naming a mode's motion, so it may also stretch others.", "The lines are at their harmonic, transverse frequencies. Stability away from Γ wasn't calculated. Intensities are areas, averaged over directions and for a mole of the formula as it's written. A relative one has the largest as 100, and is null where symmetry forbids the line. Brackets give the direction of the field that is absorbed. Only the main shares of the kinetic energy are given.", "Harmonic stretches of bonds to H lie several per cent above the real ones.", "The remaining notes are on the crystal's structure and ground state.", "In our tests on five chlorides and bromides, the gap in r²SCAN with a U was up to 1.5 eV too narrow.", "r²SCAN+U can choose the wrong magnetic order, or give one to a crystal that really has none."], "structure": {"cell": {"a": 13.842, "b": 9.562, "c": 7.464}, "sites": [["Rb", "8d", 0.1493, 0.0019, 0.1391], ["Cr", "4c", 0.3963, 0.25, 0.1944], ["O", "4c", 0.0188, 0.25, 0.4561], ["H", "8d", 0.0351, 0.1674, 0.5269], ["Cl", "4c", 0.2585, 0.25, 0.3762], ["Cl", "4c", 0.2989, 0.25, 0.9351], ["Cl", "4c", 0.4925, 0.25, 0.4567], ["Cl", "8d", 0.0973, 0.5025, 0.6888]], "relaxed_in": "r²SCAN+U (U = 1 eV on Cr)", "starting_structure": "a measured one from the Crystallography Open Database"}, "values": {"infrared_active_lines": 49, "strongest_line_cm-1": 3519, "its_intensity_km_per_mol": 2577, "total_intensity_km_per_mol": 5465, "highest_polar_longitudinal_frequency_cm-1": 3546, "lines": [{"frequency_cm-1": 37, "symmetry": "Ag", "relative_intensity": null, "raman_active": true, "kinetic_energy": "Rb 74%, Cl 23%"}, {"frequency_cm-1": 39, "symmetry": "B3g", "relative_intensity": null, "raman_active": true, "kinetic_energy": "Cl 51%, Rb 48%"}, {"frequency_cm-1": 41, "symmetry": "B3u (∥ a)", "relative_intensity": 0, "raman_active": false, "kinetic_energy": "Cl 50%, Rb 24%, Cr 17%"}, {"frequency_cm-1": 44, "symmetry": "Au", "relative_intensity": null, "raman_active": false, "kinetic_energy": "Rb 43%, Cl 38%"}, {"frequency_cm-1": 49, "symmetry": "B1g", "relative_intensity": null, "raman_active": true, "kinetic_energy": "Cl 51%, Rb 49%"}, {"frequency_cm-1": 49, "symmetry": "Ag", "relative_intensity": null, "raman_active": true, "kinetic_energy": "Cl 54%, Rb 20%, Cr 18%"}, {"frequency_cm-1": 50, "symmetry": "B2u (∥ b)", "relative_intensity": 0, "raman_active": false, "kinetic_energy": "Rb 95%"}, {"frequency_cm-1": 51, "symmetry": "B3g", "relative_intensity": null, "raman_active": true, "kinetic_energy": "Rb 85%"}, {"frequency_cm-1": 51, "symmetry": "B1g", "relative_intensity": null, "raman_active": true, "kinetic_energy": "Rb 95%"}, {"frequency_cm-1": 52, "symmetry": "Au", "relative_intensity": null, "raman_active": false, "kinetic_energy": "Rb 97%"}, {"frequency_cm-1": 54, "symmetry": "B2g", "relative_intensity": null, "raman_active": true, "kinetic_energy": "Rb 46%, Cl 38%"}, {"frequency_cm-1": 56, "symmetry": "B1u (∥ c)", "relative_intensity": 0, "raman_active": false, "kinetic_energy": "Rb 54%, Cl 34%"}, {"frequency_cm-1": 57, "symmetry": "B3g", "relative_intensity": null, "raman_active": true, "kinetic_energy": "Rb 73%, Cl 23%"}, {"frequency_cm-1": 61, "symmetry": "B1u (∥ c)", "relative_intensity": 0, "raman_active": false, "kinetic_energy": "Cl 48%, Rb 33%"}, {"frequency_cm-1": 63, "symmetry": "B3u (∥ a)", "relative_intensity": 2, "raman_active": false, "kinetic_energy": "Rb 51%, Cl 36%"}, {"frequency_cm-1": 65, "symmetry": "B2g", "relative_intensity": null, "raman_active": true, "kinetic_energy": "Rb 57%, Cl 37%"}, {"frequency_cm-1": 66, "symmetry": "B2u (∥ b)", "relative_intensity": 0, "raman_active": false, "kinetic_energy": "Rb 84%, Cl 15%"}, {"frequency_cm-1": 66, "symmetry": "Au", "relative_intensity": null, "raman_active": false, "kinetic_energy": "Rb 64%, Cl 35%"}, {"frequency_cm-1": 69, "symmetry": "Ag", "relative_intensity": null, "raman_active": true, "kinetic_energy": "Rb 83%"}, {"frequency_cm-1": 71, "symmetry": "B2g", "relative_intensity": null, "raman_active": true, "kinetic_energy": "Rb 69%, Cl 21%"}, {"frequency_cm-1": 71, "symmetry": "B1g", "relative_intensity": null, "raman_active": true, "kinetic_energy": "Rb 89%"}, {"frequency_cm-1": 72, "symmetry": "Au", "relative_intensity": null, "raman_active": false, "kinetic_energy": "Cl 60%, Rb 33%"}, {"frequency_cm-1": 75, "symmetry": "B1u (∥ c)", "relative_intensity": 0, "raman_active": false, "kinetic_energy": "Rb 77%, Cl 19%"}, {"frequency_cm-1": 75, "symmetry": "B2u (∥ b)", "relative_intensity": 0, "raman_active": false, "kinetic_energy": "Cl 79%, Rb 16%"}, {"frequency_cm-1": 75, "symmetry": "Ag", "relative_intensity": null, "raman_active": true, "kinetic_energy": "Rb 64%, Cl 26%"}, {"frequency_cm-1": 78, "symmetry": "Au", "relative_intensity": null, "raman_active": false, "kinetic_energy": "Rb 50%, Cl 35%"}, {"frequency_cm-1": 79, "symmetry": "B2u (∥ b)", "relative_intensity": 0, "raman_active": false, "kinetic_energy": "Cl 46%, Rb 36%"}, {"frequency_cm-1": 79, "symmetry": "B3u (∥ a)", "relative_intensity": 0, "raman_active": false, "kinetic_energy": "Rb 61%, Cl 31%"}, {"frequency_cm-1": 79, "symmetry": "B1g", "relative_intensity": null, "raman_active": true, "kinetic_energy": "Rb 50%, Cl 47%"}, {"frequency_cm-1": 80, "symmetry": "B1u (∥ c)", "relative_intensity": 0, "raman_active": false, "kinetic_energy": "Rb 54%, Cl 31%"}, {"frequency_cm-1": 80, "symmetry": "B2g", "relative_intensity": null, "raman_active": true, "kinetic_energy": "Cl 43%, Rb 36%, Cr 17%"}, {"frequency_cm-1": 83, "symmetry": "B3g", "relative_intensity": null, "raman_active": true, "kinetic_energy": "Cl 58%, Rb 34%"}, {"frequency_cm-1": 90, "symmetry": "B1g", "relative_intensity": null, "raman_active": true, "kinetic_energy": "Cl 70%"}, {"frequency_cm-1": 90, "symmetry": "B2g", "relative_intensity": null, "raman_active": true, "kinetic_energy": "Rb 46%, Cl 45%"}, {"frequency_cm-1": 90, "symmetry": "Ag", "relative_intensity": null, "raman_active": true, "kinetic_energy": "Cl 48%, Rb 27%, Cr 19%"}, {"frequency_cm-1": 92, "symmetry": "B3u (∥ a)", "relative_intensity": 0, "raman_active": false, "kinetic_energy": "Rb 81%, Cl 18%"}, {"frequency_cm-1": 94, "symmetry": "B3g", "relative_intensity": null, "raman_active": true, "kinetic_energy": "Cl 62%, Rb 30%"}, {"frequency_cm-1": 99, "symmetry": "B1u (∥ c)", "relative_intensity": 0, "raman_active": false, "kinetic_energy": "Cl 66%, Rb 27%"}, {"frequency_cm-1": 99, "symmetry": "B3u (∥ a)", "relative_intensity": 0, "raman_active": false, "kinetic_energy": "Cl 61%, Rb 33%"}, {"frequency_cm-1": 99, "symmetry": "B1g", "relative_intensity": null, "raman_active": true, "kinetic_energy": "Cl 84%"}, {"frequency_cm-1": 102, "symmetry": "Au", "relative_intensity": null, "raman_active": false, "kinetic_energy": "Cl 91%"}, {"frequency_cm-1": 103, "symmetry": "B3g", "relative_intensity": null, "raman_active": true, "kinetic_energy": "Cl 65%, Rb 24%"}, {"frequency_cm-1": 103, "symmetry": "Ag", "relative_intensity": null, "raman_active": true, "kinetic_energy": "Cl 67%, Rb 26%"}, {"frequency_cm-1": 105, "symmetry": "B2u (∥ b)", "relative_intensity": 2, "raman_active": false, "kinetic_energy": "Cl 78%, Rb 20%"}, {"frequency_cm-1": 108, "symmetry": "B2g", "relative_intensity": null, "raman_active": true, "kinetic_energy": "Cl 43%, Rb 42%"}, {"frequency_cm-1": 127, "symmetry": "B3u (∥ a)", "relative_intensity": 0, "raman_active": false, "kinetic_energy": "Cl 91%"}, {"frequency_cm-1": 130, "symmetry": "B1u (∥ c)", "relative_intensity": 0, "raman_active": false, "kinetic_energy": "Cl 89%"}, {"frequency_cm-1": 131, "symmetry": "Ag", "relative_intensity": null, "raman_active": true, "kinetic_energy": "Cl 96%"}, {"frequency_cm-1": 133, "symmetry": "B2g", "relative_intensity": null, "raman_active": true, "kinetic_energy": "Cl 96%"}, {"frequency_cm-1": 142, "symmetry": "Ag", "relative_intensity": null, "raman_active": true, "kinetic_energy": "Cl 84%"}, {"frequency_cm-1": 143, "symmetry": "B2g", "relative_intensity": null, "raman_active": true, "kinetic_energy": "Cl 87%"}, {"frequency_cm-1": 147, "symmetry": "B3u (∥ a)", "relative_intensity": 0, "raman_active": false, "kinetic_energy": "Cl 86%"}, {"frequency_cm-1": 148, "symmetry": "B1u (∥ c)", "relative_intensity": 0, "raman_active": false, "kinetic_energy": "Cl 85%"}, {"frequency_cm-1": 148, "symmetry": "B1g", "relative_intensity": null, "raman_active": true, "kinetic_energy": "Cl 94%"}, {"frequency_cm-1": 151, "symmetry": "Au", "relative_intensity": null, "raman_active": false, "kinetic_energy": "Cl 93%"}, {"frequency_cm-1": 151, "symmetry": "B3g", "relative_intensity": null, "raman_active": true, "kinetic_energy": "Cl 92%"}, {"frequency_cm-1": 153, "symmetry": "B2u (∥ b)", "relative_intensity": 0, "raman_active": false, "kinetic_energy": "Cl 93%"}, {"frequency_cm-1": 167, "symmetry": "B2u (∥ b)", "relative_intensity": 0, "raman_active": false, "kinetic_energy": "Cl 95%"}, {"frequency_cm-1": 169, "symmetry": "Au", "relative_intensity": null, "raman_active": false, "kinetic_energy": "Cl 97%"}, {"frequency_cm-1": 172, "symmetry": "B1g", "relative_intensity": null, "raman_active": true, "kinetic_energy": "Cl 96%"}, {"frequency_cm-1": 172, "symmetry": "B2u (∥ b)", "relative_intensity": 0, "raman_active": false, "kinetic_energy": "Cl 78%, O 15%"}, {"frequency_cm-1": 173, "symmetry": "B3g", "relative_intensity": null, "raman_active": true, "kinetic_energy": "Cl 96%"}, {"frequency_cm-1": 173, "symmetry": "Au", "relative_intensity": null, "raman_active": false, "kinetic_energy": "Cl 78%, O 17%"}, {"frequency_cm-1": 181, "symmetry": "Ag", "relative_intensity": null, "raman_active": true, "kinetic_energy": "Cl 78%"}, {"frequency_cm-1": 182, "symmetry": "B1u (∥ c)", "relative_intensity": 0, "raman_active": false, "kinetic_energy": "Cl 82%"}, {"frequency_cm-1": 183, "symmetry": "B3u (∥ a)", "relative_intensity": 0, "raman_active": false, "kinetic_energy": "Cl 79%"}, {"frequency_cm-1": 184, "symmetry": "B2g", "relative_intensity": null, "raman_active": true, "kinetic_energy": "Cl 79%"}, {"frequency_cm-1": 190, "symmetry": "B2g", "relative_intensity": null, "raman_active": true, "kinetic_energy": "Cl 82%"}, {"frequency_cm-1": 191, "symmetry": "Ag", "relative_intensity": null, "raman_active": true, "kinetic_energy": "Cl 86%"}, {"frequency_cm-1": 192, "symmetry": "B3g", "relative_intensity": null, "raman_active": true, "kinetic_energy": "Cl 91%"}, {"frequency_cm-1": 194, "symmetry": "B1g", "relative_intensity": null, "raman_active": true, "kinetic_energy": "Cl 92%"}, {"frequency_cm-1": 196, "symmetry": "B3u (∥ a)", "relative_intensity": 0, "raman_active": false, "kinetic_energy": "Cl 86%"}, {"frequency_cm-1": 198, "symmetry": "B1u (∥ c)", "relative_intensity": 0, "raman_active": false, "kinetic_energy": "Cl 81%"}, {"frequency_cm-1": 207, "symmetry": "Ag", "relative_intensity": null, "raman_active": true, "kinetic_energy": "O 52%, Cl 40%", "motion": "shifts H₂O groups"}, {"frequency_cm-1": 208, "symmetry": "B2g", "relative_intensity": null, "raman_active": true, "kinetic_energy": "O 48%, Cl 43%"}, {"frequency_cm-1": 210, "symmetry": "B1u (∥ c)", "relative_intensity": 0, "raman_active": false, "kinetic_energy": "O 52%, Cl 37%", "motion": "shifts H₂O groups"}, {"frequency_cm-1": 210, "symmetry": "B3u (∥ a)", "relative_intensity": 0, "raman_active": false, "kinetic_energy": "O 55%, Cl 35%", "motion": "shifts H₂O groups"}, {"frequency_cm-1": 219, "symmetry": "B3g", "relative_intensity": null, "raman_active": true, "kinetic_energy": "O 68%, Cl 17%", "motion": "shifts H₂O groups"}, {"frequency_cm-1": 219, "symmetry": "B1g", "relative_intensity": null, "raman_active": true, "kinetic_energy": "O 68%, Cl 17%", "motion": "shifts H₂O groups"}, {"frequency_cm-1": 227, "symmetry": "Ag", "relative_intensity": null, "raman_active": true, "kinetic_energy": "Cl 92%"}, {"frequency_cm-1": 228, "symmetry": "B2u (∥ b)", "relative_intensity": 1, "raman_active": false, "kinetic_energy": "O 46%, Cl 36%", "motion": "shifts H₂O groups"}, {"frequency_cm-1": 229, "symmetry": "Au", "relative_intensity": null, "raman_active": false, "kinetic_energy": "O 46%, Cl 36%", "motion": "shifts H₂O groups"}, {"frequency_cm-1": 230, "symmetry": "B2g", "relative_intensity": null, "raman_active": true, "kinetic_energy": "Cl 91%"}, {"frequency_cm-1": 231, "symmetry": "B1u (∥ c)", "relative_intensity": 0, "raman_active": false, "kinetic_energy": "Cl 99%"}, {"frequency_cm-1": 236, "symmetry": "B3u (∥ a)", "relative_intensity": 0, "raman_active": false, "kinetic_energy": "Cl 98%"}, {"frequency_cm-1": 254, "symmetry": "B2g", "relative_intensity": null, "raman_active": true, "kinetic_energy": "Cl 88%"}, {"frequency_cm-1": 255, "symmetry": "Ag", "relative_intensity": null, "raman_active": true, "kinetic_energy": "Cl 88%"}, {"frequency_cm-1": 266, "symmetry": "B1u (∥ c)", "relative_intensity": 1, "raman_active": false, "kinetic_energy": "Cl 82%"}, {"frequency_cm-1": 269, "symmetry": "B3u (∥ a)", "relative_intensity": 1, "raman_active": false, "kinetic_energy": "Cl 87%"}, {"frequency_cm-1": 300, "symmetry": "B1u (∥ c)", "relative_intensity": 2, "raman_active": false, "kinetic_energy": "Cl 67%, Cr 19%"}, {"frequency_cm-1": 300, "symmetry": "B3u (∥ a)", "relative_intensity": 2, "raman_active": false, "kinetic_energy": "Cl 67%, Cr 22%"}, {"frequency_cm-1": 303, "symmetry": "Ag", "relative_intensity": null, "raman_active": true, "kinetic_energy": "Cl 67%, Cr 26%"}, {"frequency_cm-1": 304, "symmetry": "B2g", "relative_intensity": null, "raman_active": true, "kinetic_energy": "Cl 66%, Cr 24%"}, {"frequency_cm-1": 305, "symmetry": "Au", "relative_intensity": null, "raman_active": false, "kinetic_energy": "Cr 64%, Cl 33%"}, {"frequency_cm-1": 306, "symmetry": "B2u (∥ b)", "relative_intensity": 11, "raman_active": false, "kinetic_energy": "Cr 65%, Cl 33%"}, {"frequency_cm-1": 315, "symmetry": "B3g", "relative_intensity": null, "raman_active": true, "kinetic_energy": "Cr 66%, Cl 33%"}, {"frequency_cm-1": 315, "symmetry": "B1g", "relative_intensity": null, "raman_active": true, "kinetic_energy": "Cr 65%, Cl 34%"}, {"frequency_cm-1": 318, "symmetry": "Ag", "relative_intensity": null, "raman_active": true, "kinetic_energy": "Cr 64%, Cl 34%"}, {"frequency_cm-1": 319, "symmetry": "B3u (∥ a)", "relative_intensity": 3, "raman_active": false, "kinetic_energy": "Cr 66%, Cl 33%"}, {"frequency_cm-1": 326, "symmetry": "B2g", "relative_intensity": null, "raman_active": true, "kinetic_energy": "Cr 61%, Cl 36%"}, {"frequency_cm-1": 328, "symmetry": "B1u (∥ c)", "relative_intensity": 5, "raman_active": false, "kinetic_energy": "Cr 63%, Cl 35%"}, {"frequency_cm-1": 439, "symmetry": "B3u (∥ a)", "relative_intensity": 3, "raman_active": false, "kinetic_energy": "O 66%, Cr 27%", "motion": "shifts H₂O groups"}, {"frequency_cm-1": 441, "symmetry": "Ag", "relative_intensity": null, "raman_active": true, "kinetic_energy": "O 65%, Cr 26%", "motion": "shifts H₂O groups"}, {"frequency_cm-1": 449, "symmetry": "B1u (∥ c)", "relative_intensity": 0, "raman_active": false, "kinetic_energy": "O 59%, Cr 31%", "motion": "shifts H₂O groups"}, {"frequency_cm-1": 452, "symmetry": "B2g", "relative_intensity": null, "raman_active": true, "kinetic_energy": "O 59%, Cr 29%", "motion": "shifts H₂O groups"}, {"frequency_cm-1": 475, "symmetry": "B3g", "relative_intensity": null, "raman_active": true, "kinetic_energy": "H 98%", "motion": "turns H₂O groups"}, {"frequency_cm-1": 476, "symmetry": "B1g", "relative_intensity": null, "raman_active": true, "kinetic_energy": "H 98%", "motion": "turns H₂O groups"}, {"frequency_cm-1": 479, "symmetry": "Au", "relative_intensity": null, "raman_active": false, "kinetic_energy": "H 98%", "motion": "turns H₂O groups"}, {"frequency_cm-1": 479, "symmetry": "B2u (∥ b)", "relative_intensity": 2, "raman_active": false, "kinetic_energy": "H 98%", "motion": "turns H₂O groups"}, {"frequency_cm-1": 567, "symmetry": "Ag", "relative_intensity": null, "raman_active": true, "kinetic_energy": "H 91%", "motion": "turns H₂O groups"}, {"frequency_cm-1": 567, "symmetry": "B2g", "relative_intensity": null, "raman_active": true, "kinetic_energy": "H 90%", "motion": "turns H₂O groups"}, {"frequency_cm-1": 575, "symmetry": "B3u (∥ a)", "relative_intensity": 10, "raman_active": false, "kinetic_energy": "H 91%", "motion": "turns H₂O groups"}, {"frequency_cm-1": 588, "symmetry": "B1u (∥ c)", "relative_intensity": 1, "raman_active": false, "kinetic_energy": "H 90%", "motion": "turns H₂O groups"}, {"frequency_cm-1": 727, "symmetry": "B3g", "relative_intensity": null, "raman_active": true, "kinetic_energy": "H 92%", "motion": "turns H₂O groups"}, {"frequency_cm-1": 727, "symmetry": "B1g", "relative_intensity": null, "raman_active": true, "kinetic_energy": "H 92%", "motion": "turns H₂O groups"}, {"frequency_cm-1": 729, "symmetry": "Au", "relative_intensity": null, "raman_active": false, "kinetic_energy": "H 90%", "motion": "turns H₂O groups"}, {"frequency_cm-1": 729, "symmetry": "B2u (∥ b)", "relative_intensity": 0, "raman_active": false, "kinetic_energy": "H 90%", "motion": "turns H₂O groups"}, {"frequency_cm-1": 1613, "symmetry": "B1u (∥ c)", "relative_intensity": 4, "raman_active": false, "kinetic_energy": "H 93%", "motion": "bends H₂O groups"}, {"frequency_cm-1": 1613, "symmetry": "B3u (∥ a)", "relative_intensity": 1, "raman_active": false, "kinetic_energy": "H 93%", "motion": "bends H₂O groups"}, {"frequency_cm-1": 1616, "symmetry": "B2g", "relative_intensity": null, "raman_active": true, "kinetic_energy": "H 93%", "motion": "bends H₂O groups"}, {"frequency_cm-1": 1617, "symmetry": "Ag", "relative_intensity": null, "raman_active": true, "kinetic_energy": "H 93%", "motion": "bends H₂O groups"}, {"frequency_cm-1": 3465, "symmetry": "B2g", "relative_intensity": null, "raman_active": true, "kinetic_energy": "H 96%", "motion": "stretches O–H symmetrically"}, {"frequency_cm-1": 3466, "symmetry": "Ag", "relative_intensity": null, "raman_active": true, "kinetic_energy": "H 96%", "motion": "stretches O–H symmetrically"}, {"frequency_cm-1": 3482, "symmetry": "B3u (∥ a)", "relative_intensity": 18, "raman_active": false, "kinetic_energy": "H 96%", "motion": "stretches O–H symmetrically"}, {"frequency_cm-1": 3483, "symmetry": "B1u (∥ c)", "relative_intensity": 35, "raman_active": false, "kinetic_energy": "H 96%", "motion": "stretches O–H symmetrically"}, {"frequency_cm-1": 3519, "symmetry": "B2u (∥ b)", "relative_intensity": 100, "raman_active": false, "kinetic_energy": "H 92%", "motion": "stretches O–H antisymmetrically"}, {"frequency_cm-1": 3519, "symmetry": "Au", "relative_intensity": null, "raman_active": false, "kinetic_energy": "H 92%", "motion": "stretches O–H antisymmetrically"}, {"frequency_cm-1": 3523, "symmetry": "B3g", "relative_intensity": null, "raman_active": true, "kinetic_energy": "H 92%", "motion": "stretches O–H antisymmetrically"}, {"frequency_cm-1": 3523, "symmetry": "B1g", "relative_intensity": null, "raman_active": true, "kinetic_energy": "H 92%", "motion": "stretches O–H antisymmetrically"}]}, "ground_state": {"method": "r²SCAN+U", "program": "dft", "energy_above_hull_meV_per_atom": 0, "magnetic_order": "antiferromagnetic"}, "notes_on_the_results": {"notes": ["The Born charges, as means over directions and each element's atoms, are 1.22 for Rb, 2.47 for Cr, −1.20 for O, 0.67 for H and −1.01 for Cl. A line's dipole needn't follow from the mean Born charges, since their principal values run from −1.69 to −0.64 for O, from 0.23 to 1.41 for H and from −1.85 to −0.62 for Cl."]}, "run_times": {"this_property": ["r²SCAN+U finite-difference Γ-point phonons with their ground state (44 atoms, 12 k-points, spin-polarised): 31 min on 16 vCPUs (Intel Xeon).", "r²SCAN+U single point with Berry-phase polarisation, 39 runs (44 atoms, 18 k-points, spin-polarised): 20 to 78 s each on 16 vCPUs, summing to 24 min.", "HSE06 single point (44 atoms, 4 k-points, spin-polarised): 74 s on 16 vCPUs (AMD EPYC).", "HSE06 DFPT permittivity and Born charges with their ground state (44 atoms, 4 k-points, further k-points of its own for the field's response, spin-polarised): 19 min on 32 vCPUs (Intel Xeon).", "Together these used 25 vCPU-hours."]}}